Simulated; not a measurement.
{"formula": "NaGaSi2O6", "space_group": "C2/c", "property": "refractive index and optical absorption", "method": {"name": "r²SCAN by independent particles, moved to HSE06's gap, without excitons, local fields, phonons or spin–orbit coupling", "program": "dft", "known_error": "In our tests on 54 crystals with direct gaps over 1.2 eV, it missed the refractive index measured below the gap by 3% on average, while Abbe numbers were about a quarter too high, and absorption near the edge was often only half the measured."}, "notes": ["The onsets share the error of HSE06's gap. In our tests on 19 crystals other than halides to which it gave over 6 eV, HSE06 missed the measured gap, mostly an edge of absorption, by 0.65 eV on average, and was usually too narrow.", "The remaining notes are on the crystal's structure and ground state.", "The gap in r²SCAN is typically 20 to 30% too narrow, by our tests."], "structure": {"cell": {"a": 9.566, "b": 8.696, "c": 5.277, "beta": 107.73}, "sites": [["Na", "4e", 0, 0.2001, 0.25], ["Ga", "4e", 0, 0.5976, 0.25], ["Si", "8f", 0.2087, 0.0913, 0.7668], ["O", "8f", 0.1121, 0.4215, 0.1341], ["O", "8f", 0.1408, 0.2592, 0.6965], ["O", "8f", 0.1472, 0.0098, 0.9914]], "relaxed_in": "r²SCAN", "starting_structure": "a measured one from the Crystallography Open Database"}, "values": {"refractive_index_at_long_wavelengths": 1.66, "electronic_permittivity": 2.75, "refractive_index_at_589_nm": 1.67, "birefringence_at_long_wavelengths": 0.009, "birefringence_at_589_nm": 0.009, "abbe_number": 76, "onset_of_direct_absorption_at_1_per_μm_eV": 6.64, "onset_above_band_gap_eV": 0.2, "onset_of_direct_absorption_at_10_per_μm_eV": 7.77, "direct_absorption_at_589_nm_per_μm": 0, "efficiency_of_an_ideal_solar_cell_0.5_μm_thick_by_direct_absorption_percent": 0.0}, "ground_state": {"method": "r²SCAN", "program": "dft", "energy_above_hull_meV_per_atom": 0, "magnetic_order": "none"}, "notes_on_the_results": {"notes": ["Every transition is moved up by 1.14 eV, which makes the least direct gap 6.55 eV, as in HSE06. The band gap in HSE06 is 6.45 eV, and without phonons nothing is absorbed between the two.", "The transition across r²SCAN's least direct gap, at Γ, is allowed: its Kane energy 2|p|²/m is 1.64 eV, as a mean over polarisations.", "Some polarisation reaches 1 per μm at 6.56 eV, and at 7.09 eV all of them do, a spread of 0.53 eV. The first polarisation lies at 7° from c and the last along b, 90° apart.", "Up to 14 eV, the mean ε₂, smoothed, has a peak of 3.7 at 12.3 eV."]}, "run_times": {"this_property": ["HSE06 single point with band energies (20 atoms, 30 k-points, bands at 6 k-points): 22 s on 16 vCPUs (AMD EPYC).", "r²SCAN single point with independent-particle optics, 2 runs (20 atoms, 90 k-points): 17 s (1 k-point for the optics, 34 empty bands) and 3.9 min (51 empty bands) on 4 vCPUs (AMD EPYC).", "Together these used 22 vCPU-minutes."]}}